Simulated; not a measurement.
{"formula": "Y6Zn5Si", "space_group": "Cmmm", "property": "relaxed structure and formation energy", "method": {"name": "r²SCAN", "program": "dft", "known_error": "On alloys and other crystals with few anions or none in our tests, it missed measured formation enthalpies by 0.05 eV per atom and volumes by 1.5% on average. Its competing phases and elements may have used any of our builds. Put on one zero, their energies agreed within 0.13 meV per atom in nine of ten, but about one magnetic run in fifty ended in another state."}, "notes": ["A learned potential took the relaxation's first steps, and DFT finished it. No distortion of lower symmetry was looked for, except any that an order of spins or orbitals brings, so the crystal may be unstable against one.", "The hull is built from a list of measured and predicted phases of these elements, in the same method. Most of those were relaxed by a learned potential and then loosely by DFT, which in a few left the potential's cell as it was.", "In our tests the cohesive energies of 22 transition metals missed by 0.4 eV per atom on average, and a compound carries its elements' errors in proportion.", "The states at the Fermi level are averaged over about 0.1 eV.", "A label such as Y1 counts that element's sites, in the structure's order.", "The formation energy is relative to hcp Y (ferromagnetic in r²SCAN, unlike the real metal; the moments lower that metal by about 40 meV per Y atom), hcp Zn and diamond Si.", "Our list of phases has no other structure of this formula, so none was compared."], "values": {"formation_energy_eV_per_atom": -0.443, "energy_above_hull_meV_per_atom": 42, "cohesive_energy_eV_per_atom": 3.51, "band_gap_eV": 0.0, "states_at_fermi_level_per_eV_per_atom": 0.8, "unenhanced_sommerfeld_coefficient_mJ_per_K2_per_mol_of_atoms": 1.88, "density_g_per_cm3": 5.49, "volume_Å3_per_atom": 22.38, "magnetic_order": "none", "dimensions_of_bonding": 3, "is_polar": false, "nearest_neighbours_Å": {"Y–Zn": 2.97, "Y–Si": 3.05}, "neighbours": {"Y1": "2 Si at 3.05 Å, 6 Zn (2 at 3.09, 2 at 3.11 and 2 at 3.20 Å) and 6 Y (1 at 3.46, 4 at 3.53 and 1 at 3.61 Å)", "Y2": "7 Zn at 2.97 to 3.10 Å, 1 Si at 3.05 Å and 6 Y (3 at 3.53, 1 at 3.54 and 2 at 3.61 Å)", "Zn1": "8 Y (4 at 3.05 and 4 at 3.09 Å)", "Zn2": "8 Y (4 at 3.07, 2 at 3.10 and 2 at 3.11 Å)", "Zn3": "8 Y (2 at 2.97, 4 at 3.07 and 2 at 3.20 Å) and 2 Zn at 3.33 Å", "Si": "8 Y at 3.05 Å [cube]"}, "shortest_distances_of_other_pairs_Å": {"Zn–Si": 3.54}, "lowest_mixture_of_other_formulas": [{"formula": "YZn", "space_group": "Pm-3m", "share_of_atoms": 0.611, "formation_energy_eV_per_atom": -0.385, "structure_is_from": "the Materials Project"}, {"formula": "Y5Si3", "space_group": "P6_3/mcm", "share_of_atoms": 0.222, "formation_energy_eV_per_atom": -0.784, "structure_is_from": "the Materials Project"}, {"formula": "YZn2", "space_group": "Imma", "share_of_atoms": 0.167, "formation_energy_eV_per_atom": -0.453, "structure_is_by_analogy": true}], "energy_above_that_mixture_meV_per_atom": 42}, "structure": {"cell": {"a": 5.016, "b": 15.139, "c": 7.073}, "sites": [["Y", "4k", 0, 0, 0.2553], ["Y", "8n", 0, 0.3355, 0.2503], ["Zn", "2b", 0.5, 0, 0], ["Zn", "4i", 0, 0.1675, 0], ["Zn", "4j", 0, 0.1776, 0.5], ["Si", "2c", 0.5, 0, 0.5]], "relaxed_in": "r²SCAN", "before_relaxation": {"source": "a guess, made by putting other elements into a known structure and scaling its cell", "space_group": "Cmmm", "cell": {"a": 5.027, "b": 15.133, "c": 7.065}, "sites": [["Y", "4k", 0, 0, 0.2561], ["Y", "8n", 0, 0.3358, 0.2506], ["Zn", "2b", 0.5, 0, 0], ["Zn", "4i", 0, 0.1668, 0], ["Zn", "4j", 0, 0.1759, 0.5], ["Si", "2c", 0.5, 0, 0.5]]}}, "notes_on_the_results": {"notes": ["No lower state came from starting with parallel or opposed spins."]}, "run_times": {"relaxation_and_ground_state": ["The learned potential PET-MAD, first guess at the structure, which DFT may not use (12 atoms): 9 s on 4 vCPUs (AMD EPYC).", "r²SCAN single point, 10 runs (12 atoms): from 10 s (144 k-points, light settings) to 37 s (144 k-points, spin-polarised, light settings) on 4 vCPUs (AMD EPYC), summing to 3.9 min.", "r²SCAN single point, 3 runs (spin-polarised, light settings): from 9 s (24 atoms, 80 k-points) to 16 s (24 atoms, 72 k-points) on 16 vCPUs (AMD EPYC), summing to 39 s.", "r²SCAN relaxation (12 atoms, 144 k-points, 5 steps): 11 s on 16 vCPUs (AMD EPYC).", "r²SCAN single point with band energies (12 atoms, 162 k-points, bands at 152 k-points): 20 s on 16 vCPUs (AMD EPYC).", "Together these used 35 vCPU-minutes."]}}